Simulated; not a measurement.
{"formula": "C7H5FeNO5", "space_group": "P2_1/c", "property": "band gap", "method": {"name": "HSE06, without phonons or spin–orbit coupling", "program": "dft", "known_error": "In our tests on 44 magnetic insulators of 3d metals, HSE06 missed the measured gap, mostly an edge of absorption, by 0.7 eV on average, and was usually too wide."}, "notes": ["The least direct gap is taken within one spin.", "HSE06 can hold up moments and open a false gap in a compound that is really a metal, as many with one d electron or a mixed valence are.", "Coordinates of k are in the reciprocal axes of the conventional cell.", "The remaining notes are on the crystal's structure and ground state.", "r²SCAN+rVV10 can choose the wrong magnetic order, or give one to a crystal that really has none."], "caution": "The crystal's structure or ground state is in some doubt; see the notes after the results.", "values": {"band_gap_eV": 1.51, "gap_type": "indirect, but nearly direct", "valence_top_at": "zone-boundary point k = (0.5, 0, 0)", "conduction_bottom_at": "Γ", "least_direct_gap_eV": 1.54, "least_direct_gap_at": "Γ"}, "structure": {"cell": {"a": 8.42, "b": 10.546, "c": 8.175, "beta": 94.33}, "sites": [["N", "4e", 0.1429, 0.0659, 0.2974], ["H", "4e", 0.0119, 0.738, 0.9075], ["H", "4e", 0.0195, 0.5356, 0.6141], ["H", "4e", 0.2655, 0.6868, 0.0806], ["H", "4e", 0.4494, 0.6399, 0.8538], ["H", "4e", 0.4831, 0.663, 0.6742], ["Fe", "4e", 0.3662, 0.0778, 0.1996], ["C", "4e", 0.0116, 0.6816, 0.018], ["C", "4e", 0.0082, 0.0289, 0.2154], ["C", "4e", 0.1333, 0.1409, 0.4301], ["C", "4e", 0.1408, 0.5732, 0.2484], ["C", "4e", 0.1507, 0.6515, 0.1112], ["C", "4e", 0.2818, 0.5445, 0.3631], ["C", "4e", 0.2891, 0.1782, 0.5129], ["O", "4e", 0.2642, 0.0374, 0.9729], ["O", "4e", 0.2918, 0.2339, 0.6488], ["O", "4e", 0.4073, 0.6074, 0.3477], ["O", "4e", 0.4127, 0.6169, 0.7416], ["O", "4e", 0.4133, 0.1486, 0.4408]], "relaxed_in": "r²SCAN+rVV10", "starting_structure": "a measured one from the Crystallography Open Database"}, "ground_state": {"method": "r²SCAN+rVV10", "program": "dft", "energy_above_hull_meV_per_atom": 179, "band_gap_eV": 0.32, "magnetic_order": "ferromagnetic"}, "notes_on_the_results": {"notes": ["Both edges belong to the minority spin.", "The remaining notes are on the crystal's structure and ground state.", "Its volume ends 10% smaller than in the measured structure from which it began."]}, "run_times": {"this_property": ["HSE06 single point with band energies (76 atoms, 12 k-points, bands at 8 k-points, spin-polarised): 69 s on 32 vCPUs (AMD EPYC)."]}}